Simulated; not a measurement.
{"formula": "RbLiNpBr5", "space_group": "C2/c", "property": "orbital make-up of the electronic states", "method": {"name": "r²SCAN+U (U = 1 eV on Np), with Löwdin's projections of the states", "program": "dft", "known_error": "We haven't tested it with a U on an f shell, and without a U another choice of orbitals often changes a share by 10 to 60% of itself, and typically moves a centre by 0.1 eV, or by 0.3 for an early metal's d and 0.7 for a metal's p."}, "notes": ["The DFT code projects the states on free atoms' orbitals, made orthogonal by Löwdin's method, and our own script averages over energy, so counts and shares are approximate.", "A shell's centre is the mean energy of the middle 80% of its filled states, over all its element's atoms, and its marks are the means around their 10% and 90% points. Its count includes its share of the bonds, so a formally empty shell has one too.", "Energies are from the valence-band top, and states are counted down to −12 eV, or −17 for Rb 4p, Np 6d and Br 4p. A shell may have gaps between its marks, so its centre is a mean and needn't be a level. Weight in a distant band can pull a mark far out, and the centre too.", "The U lowers the filled states of the shell that it acts on and raises the empty ones, so these figures depend on its size.", "In reality the 5f states of Np are much changed by spin–orbit coupling and by correlation, which are left out, so their figures are only a rough guide.", "The shares of the highest filled and the lowest empty state are means over any states that are degenerate with them. Those within 0.3 eV can differ, since a flatter band nearby can outweigh that state.", "The rest of the states lies in shells that aren't named, such as most elements' outer s, or in no orbital, as between the atoms. Most metals' empty p shells aren't projected on, so their neighbours' counts and shares take in part of that weight.", "The d shell of Np is wide enough to take in part of the neighbours' states, so its weight in the filled states can be too high.", "These states are calculated without spin–orbit coupling, which would split Br 4p and Rb 4p.", "The remaining notes are on the crystal's structure and ground state.", "The ground state's moments on neptunium are the spins alone, without the orbital moments that spin–orbit coupling brings. The real moments on neptunium, and their order, may be quite different, or they may vanish.", "With spin–orbit coupling a gap in r²SCAN+U is usually too narrow, so it needn't be nearer the real one than the gap without.", "r²SCAN+U can choose the wrong magnetic order, or give one to a crystal that really has none."], "caution": "The crystal's structure or ground state is in some doubt; see the notes after the results.", "structure": {"cell": {"a": 9.379, "b": 12.943, "c": 10.592, "beta": 111.87}, "sites": [["Rb", "4e", 0, 0.3582, 0.25], ["Li", "4e", 0, 0.6909, 0.25], ["Np", "4a", 0, 0, 0], ["Br", "4e", 0, 0.0935, 0.25], ["Br", "8f", 0.1163, 0.2006, 0.6151], ["Br", "8f", 0.1875, 0.4269, 0.9341]], "relaxed_in": "r²SCAN+U (U = 1 eV on Np)", "starting_structure": "a calculated one from the Alexandria database"}, "values": {"filled_shells": {"Rb 4p": {"electrons_per_atom": 6.0, "centre_eV": -10.31, "lower_mark_eV": -10.4, "upper_mark_eV": -10.3}, "Np 6d": {"electrons_per_atom": 1.7, "centre_eV": null, "lower_mark_eV": null, "upper_mark_eV": -2.2}, "Np 5f": {"electrons_per_atom": 4.2, "centre_eV": -0.35, "lower_mark_eV": -1.8, "upper_mark_eV": -0.1}, "Br 4p": {"electrons_per_atom": 5.5, "centre_eV": -2.31, "lower_mark_eV": -3.3, "upper_mark_eV": -1.6}}, "shares_within_0.3_eV_of_the_valence_band_top_percent": {"Np 5f": 87, "Br 4p": 12, "the rest": 1}, "shares_within_0.3_eV_of_the_conduction_band_bottom_percent": {"Np 5f": 96, "Br 4p": 2, "the rest": 2}, "shares_of_the_highest_filled_state_percent": {"Np 5f": 81, "Br 4p": 19, "the rest": 1}, "shares_of_the_lowest_empty_state_percent": {"Np 5f": 98, "Br 4p": 1, "the rest": 1}}, "ground_state": {"method": "r²SCAN+U", "program": "dft", "energy_above_hull_meV_per_atom": 42, "magnetic_order": "antiferromagnetic"}, "notes_on_the_results": {"notes": ["Part of Np 6d lies far down, among the s bands, which pull its lower mark down to −14.5 eV, and can pull its centre too, which comes out at −4.42 eV, so neither is given as a value.", "The highest energy at which Rb 4p holds most of the states is −10.27 eV, and the next band begins 6.05 eV above that.", "The remaining notes are on the crystal's structure and ground state.", "The electrons with a U may settle in several states, and this is the lowest that a search found in this cell."]}, "run_times": {"this_property": ["r²SCAN+U single point with density of states (16 atoms, 48 k-points, 384-point k-mesh for the density of states, spin-polarised): 4.7 min on 16 vCPUs (Intel Xeon)."]}}